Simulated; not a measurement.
{"material": "amorphous Si₃₇Al₃₃La₃₀ oxide", "family": "amorphous high-κ oxides", "design": {"base": "Al", "second": "Si", "second_percent": 37, "third": "La", "third_percent": 30, "fourth": null, "fourth_percent": 0, "nitrogen": 0}, "nominal_atomic_percent": {"Al": 12.29, "La": 11.17, "O": 62.76, "Si": 13.78}, "method": "One cell of this glass, which learned potentials quenched from the melt and DFT then relaxed. One cell's values scatter about the glass's. Springs kept the hot anions from pairing. So fast a quench leaves more disorder than a real glass has, and the composition may really crystallise or unmix. VASP then calculated the cells in r²SCAN+rVV10 at one k-point, without spin. A cell counts as relaxed if no force is over 0.15 eV/Å. A learned potential proposes how the ions follow a strain or a field, and directions in which it slides are pinned. That can leave one cell's modulus a fifth too high. The moduli are Voigt's averages, an upper bound. Neighbours are counted within 1.32 times the cation's usual distance to its three nearest anions, and their means are over the cations. The mean bond length averages each kind of bond's median. The formation energy is from the elements' crystals and molecules, whose runs had their own cutoff and k-meshes, with no correction. The electrons' responses are plain r²SCAN's. The spectrum is of independent electrons on a finer mesh, with the empty bands raised by HSE06's shift. Tauc's line is fitted where α is 30,000 to 200,000 per cm, and no gap is given where it ends well below the cells' lowest transitions. The index is at 633 nm, from ε∞ in a finite field, with that spectrum's dispersion.", "check_against_measurements": {"summary": "Against measurements on dense films and bulk glasses of oxides and oxynitrides, this method's mean error, and its root-mean-square error in a change, were: density 1% low and 5% (45 cases); Young's modulus 18% low and 21% (29 cases); index 1% high and 3% (34 cases); dielectric constant κ 3% low and 37% (76 cases); Tauc gap 13% low and 23% (31 cases, and 1 with no value). Over amorphous materials of all sorts, they were 1% high and 2% for 50 bond lengths, and 1% high and 13% for 53 coordination numbers. No formation energy or thermal conductivity was compared.", "properties": {"density": {"bar": "met", "least_change_taken_as_resolved": "12%"}, "Young's modulus": {"bar": "missed, with an error in a change of 21% (23% among films), against a bar of 11% and 64% for predicting no change", "least_change_taken_as_resolved": "26%"}, "refractive index": {"bar": "missed, with an error in a change of 4.1% among films, against a bar of 3.5% and 19% for predicting no change", "least_change_taken_as_resolved": "7%"}, "dielectric constant κ": {"bar": "missed, with an error in a change of 37% (45% among films), against a bar of 15% and 90% for predicting no change", "least_change_taken_as_resolved": "57%"}, "Tauc gap": {"bar": "missed, with an error in a change of 23%, against a bar of 9% and 39% for predicting no change", "least_change_taken_as_resolved": "26%"}, "mean bond length": {"bar": "missed, with an error in a change of 2.7% among films, against a bar of 2% and 22% for predicting no change", "least_change_taken_as_resolved": "4%"}, "mean coordination number": {"bar": "missed, with an error in a change of 13% (15% among films), against a bar of 10% and 69% for predicting no change", "least_change_taken_as_resolved": "17%"}}}, "known_limit": "In the comparison with measurements, five of nine films with much La or Zr had a calculated κ of 1.6 to 1.8 times the measured one, though two of LaLuO₃ had a third too little. So a rise in κ that comes from adding either may not be real.", "atoms_in_the_cell": {"Al": 12, "La": 12, "O": 64, "Si": 14}, "density_g_per_cm3": 4.169, "youngs_modulus_gpa": 97.468, "mean_coordination": 5.211, "mean_bond_length_angstrom": 2.097, "formation_energy_ev_per_atom": -3.326, "static_dielectric_constant": 12.758, "refractive_index": 1.763, "tauc_gap_ev": 6.161, "bulk_modulus_gpa": 77.121, "shear_modulus_gpa": 37.797, "electronic_dielectric_constant": 3.055, "hse06_gap_between_levels_at_gamma_ev": 5.259, "failures": [], "structure_from_the_learned_potential": {"cubic_cell_side_angstrom": 11.171, "positions_angstrom": {"Al": [[8.309, 9.72, 4.592], [10.088, 1.936, 10.194], [11.07, 3.376, 7.484], [10.369, 2.101, 2.048], [8.824, 8.109, 9.907], [11.037, 9.935, 10.877], [10.829, 8.203, 1.993], [3.105, 7.406, 5.593], [6.939, 0.611, 6.518], [9.66, 5.647, 8.686], [5.563, 9.465, 3.092], [5.113, 3.535, 5.858]], "La": [[5.624, 6.245, 8.631], [7.455, 3.048, 8.125], [6.519, 6.346, 4.74], [7.739, 4.085, 0.741], [10.19, 10.856, 7.824], [3.52, 8.746, 0.305], [5.853, 1.606, 3.471], [1.988, 1.351, 10.298], [10.993, 7.505, 5.567], [8.148, 10.963, 0.955], [2.403, 1.184, 5.921], [1.455, 6.693, 8.862]], "O": [[11.154, 2.157, 0.42], [6.25, 2.184, 5.889], [3.465, 3.56, 6.424], [1.661, 10.917, 8.282], [10.67, 5.188, 10.132], [1.331, 8.4, 2.478], [7.122, 7.268, 6.918], [2.924, 8.521, 8.88], [5.578, 8.349, 1.694], [1.79, 6.85, 6.538], [8.118, 9.156, 8.671], [2.257, 8.744, 4.855], [4.582, 1.723, 10.404], [11.01, 2.031, 8.647], [10.835, 5.222, 4.371], [0.18, 3.027, 3.136], [1.582, 10.288, 11.034], [7.569, 0.09, 4.923], [3.578, 5.214, 2.129], [8.41, 1.019, 7.415], [9.958, 4.974, 1.674], [2.872, 6.505, 11.05], [6.327, 10.871, 2.364], [6.551, 11.135, 10.513], [6.898, 6.153, 1.2], [4.958, 4.148, 4.163], [3.631, 9.602, 2.6], [6.388, 9.852, 6.889], [5.926, 4.023, 10.004], [1.392, 10.799, 3.617], [8.239, 5.154, 3.705], [8.6, 2.799, 10.093], [3.542, 5.204, 8.512], [11.095, 7.087, 0.654], [10.232, 0.657, 3.007], [5.554, 7.615, 10.47], [4.586, 7.934, 6.412], [8.629, 2.159, 1.696], [1.245, 4.413, 7.941], [10.516, 6.788, 7.66], [5.855, 1.012, 8.128], [5.657, 2.991, 1.27], [4.951, 10.016, 4.699], [3.855, 1.562, 4.457], [2.162, 4.383, 4.19], [2.757, 2.396, 8.451], [3.767, 10.349, 6.987], [10.068, 9.574, 4.076], [1.243, 4.767, 0.919], [8.311, 6.431, 9.46], [9.53, 4.215, 7.674], [10.505, 8.728, 9.697], [7.075, 8.594, 3.979], [6.069, 4.766, 6.694], [9.948, 7.185, 3.169], [8.869, 9.101, 6.216], [4.057, 10.676, 9.556], [3.9, 6.397, 4.412], [0.007, 0.186, 5.666], [7.906, 8.449, 0.227], [3.428, 3.824, 11.129], [10.217, 9.617, 1.213], [0.472, 3.069, 5.804], [10.025, 0.147, 10.248]], "Si": [[4.917, 9.503, 6.182], [7.633, 8.742, 7.222], [2.813, 3.906, 7.878], [11.037, 5.511, 0.509], [0.632, 3.861, 4.386], [9.678, 5.592, 3.201], [3.004, 10.049, 8.43], [2.805, 5.143, 0.716], [6.547, 7.592, 0.616], [10.98, 10.958, 4.099], [4.946, 3.193, 11.017], [5.404, 0.517, 9.593], [2.225, 9.411, 3.364], [3.594, 4.956, 3.719]]}}, "structure_relaxed_by_dft": {"cubic_cell_side_angstrom": 11.072, "positions_angstrom": {"Al": [[8.26, 9.623, 4.483], [9.934, 1.863, 10.066], [10.984, 3.281, 7.408], [10.174, 2.113, 2.03], [8.811, 7.927, 9.801], [10.946, 9.79, 10.838], [10.513, 8.159, 2.223], [3.094, 7.378, 5.583], [6.96, 0.628, 6.428], [9.582, 5.539, 8.606], [5.492, 9.547, 3.055], [4.973, 3.316, 5.673]], "La": [[5.513, 6.22, 8.419], [7.339, 3.096, 7.955], [6.461, 6.243, 4.546], [7.676, 4.21, 0.589], [10.136, 10.7, 7.736], [3.567, 8.688, 0.242], [6.465, 1.924, 3.389], [1.934, 1.369, 10.234], [10.914, 7.415, 5.473], [7.985, 10.754, 0.867], [2.506, 1.195, 5.874], [1.396, 6.667, 8.801]], "O": [[10.946, 2.133, 0.415], [6.505, 2.288, 5.825], [3.35, 3.641, 6.332], [1.604, 10.79, 8.161], [10.563, 5.189, 10.11], [1.103, 8.14, 2.854], [7.139, 7.141, 6.723], [2.953, 8.433, 8.781], [5.639, 8.59, 1.544], [1.777, 6.741, 6.463], [8.108, 8.954, 8.558], [2.296, 8.82, 4.976], [4.601, 1.751, 10.31], [10.942, 1.958, 8.59], [10.741, 5.105, 4.335], [0.211, 2.891, 3.114], [1.578, 10.197, 10.97], [7.616, 0.125, 4.836], [3.596, 5.308, 2.05], [8.384, 0.974, 7.409], [9.833, 4.828, 1.717], [2.717, 6.516, 10.938], [6.22, 11.019, 2.38], [6.464, 10.915, 10.291], [6.849, 6.213, 1.546], [4.964, 4.197, 4.04], [3.521, 9.352, 2.572], [6.413, 9.753, 6.777], [5.85, 4.088, 9.857], [1.359, 10.705, 3.434], [8.117, 4.764, 3.748], [8.46, 2.739, 9.989], [3.463, 5.181, 8.502], [10.844, 7.038, 0.87], [10.008, 0.642, 2.951], [5.526, 7.336, 10.47], [4.591, 7.871, 6.391], [8.404, 2.258, 1.793], [1.179, 4.363, 7.946], [10.362, 6.736, 7.588], [5.758, 1.032, 7.962], [5.67, 3.124, 1.228], [4.852, 9.986, 4.654], [4.252, 1.792, 4.809], [2.178, 4.312, 4.042], [2.75, 2.358, 8.343], [3.799, 10.29, 6.961], [9.993, 9.407, 3.88], [1.212, 4.731, 0.992], [8.206, 6.25, 9.414], [9.46, 4.128, 7.581], [10.497, 8.546, 9.657], [6.965, 8.6, 3.867], [5.868, 4.683, 6.587], [9.553, 7.01, 3.283], [8.862, 9.021, 6.089], [3.951, 10.65, 9.492], [3.834, 6.423, 4.336], [11.07, 0.105, 5.546], [7.901, 8.299, 0.2], [3.364, 3.809, 11.025], [10.08, 9.532, 1.245], [0.544, 2.994, 5.756], [9.908, 0.073, 10.166]], "Si": [[4.912, 9.44, 6.12], [7.637, 8.606, 7.085], [2.758, 3.901, 7.81], [10.907, 5.484, 0.602], [0.671, 3.776, 4.327], [9.494, 5.39, 3.25], [2.967, 9.968, 8.343], [2.745, 5.144, 0.696], [6.526, 7.527, 0.684], [10.864, 10.849, 3.974], [4.906, 3.241, 10.89], [5.333, 0.541, 9.441], [2.142, 9.254, 3.409], [3.586, 4.98, 3.628]]}}, "run_times": ["melt and quench on the learned potential PET-MAD-S 1.6, 2 runs (102 atoms): 4,262 to 7,501 s each on 4 vCPUs (AMD EPYC, Intel Xeon).", "r²SCAN+rVV10 relaxation in VASP, 6 runs (102 atoms): 333 to 1,631 s each on 16 vCPUs (AMD EPYC, Intel Xeon).", "r²SCAN response to a field in VASP, 4 runs (102 atoms): 1,569 to 2,797 s each on 16 vCPUs (AMD EPYC).", "r²SCAN+rVV10 force constants in VASP, 4 runs (102 atoms): 667 to 1,302 s each on 16 vCPUs (AMD EPYC, Intel Xeon).", "r²SCAN+rVV10 elastic constants in VASP, 6 runs (102 atoms): 897 to 2,466 s each on 16 vCPUs (AMD EPYC, Intel Xeon).", "HSE06 levels in VASP, 4 runs (102 atoms): 249 to 370 s each on 16 vCPUs (AMD EPYC, Intel Xeon).", "r²SCAN optical spectrum in VASP, 4 runs (102 atoms): 511 to 1,008 s each on 16 vCPUs (AMD EPYC, Intel Xeon).", "melt and quench on the learned potential PET-MAD-S 1.6 (with VASP's single points, to correct its pressure), 4 runs (102 atoms): 3,894 to 4,117 s each on 4 vCPUs (Intel Xeon).", "r²SCAN response to a field in VASP (again, by damped steps, as the Born charges had missed their sum rule) (102 atoms): 3,054 s on 16 vCPUs (AMD EPYC)."]}